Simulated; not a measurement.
{"formula": "ZnGe0.125Si0.875P2", "space_group": "I-42d", "property": "random alloy", "of": {"alloy": "ZnGe1-xSixP2", "x": 0.875}, "method": {"name": "r²SCAN on a special quasirandom cell of 128 atoms, at 0 K and without the entropy of mixing; the gap is HSE06's without spin–orbit coupling, self-consistent on one k-point, plus what a dense mesh adds in the end members, and with degenerate band edges averaged", "program": "The DFT code, and icet 4.0 for the arrangement", "known_error": "In our tests on 14 alloys of tetrahedral semiconductors, the gap (with spin–orbit coupling, where that was calculated) was on average 0.2 eV narrower than the measured one (mostly at low temperature); and six alloys' interaction parameters lay on average 0.03 eV from those fitted to phase diagrams, usually above."}, "notes": ["A point with no name holds a band edge of an end member, and in the alloy may lie on a valley's slope.", "In our tests two codes' mixing energies differed by up to 1.3 meV per atom, which here would be 0.05 eV in the interaction parameter.", "The cell holds only 4 Ge atoms, so it is a rough stand-in for a random alloy, above all for the bowing.", "The distances are means over each shared site's 4 nearest atoms.", "The formation energy is relative to hcp Zn, diamond Si, diamond Ge and black P (measured enthalpies usually start from red P or else from white P, which lies higher).", "Coordinates of k are in the reciprocal axes of the conventional cell."], "values": {"band_gap_eV": 1.99, "band_gap_with_spin_orbit_eV": 1.99, "gap_type": "direct", "valence_top_at": "Γ", "conduction_bottom_at": "Γ", "gaps_to_the_conduction_edge_at_other_points_eV": {"near k = (0.14, 0, 1)": 2.04}, "bowing_at_this_x_eV": 0.04, "end_members_gaps_in_this_structure_eV": {"ZnGeP2": 1.89, "ZnSiP2": 1.98}, "mixing_energy_meV_per_atom": 0.5, "interaction_parameter_eV_per_shared_site": 0.02, "formation_energy_eV_per_atom": -0.389, "density_g_per_cm3": 3.51, "volume_Å3_per_atom": 19.03, "volume_above_vegards_law_percent": 0.0, "mean_nearest_neighbour_distances_Å": {"Ge–P": 2.32, "Si–P": 2.26}}, "structure": {"cell": {"a": 5.386, "c": 10.499}, "sites": [["Zn", "4a", 0, 0, 0], [{"Ge": 0.125, "Si": 0.875}, "4b", 0, 0, 0.5], ["P", "8d", 0.2653, 0.25, 0.125]], "relaxed_in": "r²SCAN", "starting_structure": "one between the relaxed ZnGeP2 and ZnSiP2, both begun in the structure of ZnGeP2, which is a measured one from the Crystallography Open Database"}, "ground_state": {"method": "r²SCAN", "program": "dft", "energy_above_hull_meV_per_atom": 1}, "notes_on_the_results": {"notes": ["The bowing is of the gap at Γ, which is 2.04 eV in ZnGeP2 and 1.98 in ZnSiP2.", "The structure is the supercell's average, in ZnGeP2's symmetry, and the atoms lie up to 0.07 Å from its sites. A learned potential took the relaxation's first steps, and DFT finished it."]}, "run_times": {"this_property": ["r²SCAN single point, 2 runs (8 atoms): 4 s (75 k-points, spin-polarised) and 7 s (245 k-points) on 4 vCPUs.", "r²SCAN relaxation (8 atoms, 75 k-points, 4 steps): 6 s on 4 vCPUs (AMD EPYC 9R45).", "r²SCAN single point with band energies, 2 runs (8 atoms, 75 k-points): 4 s (bands at 16 k-points) and 11 s (bands at 62 k-points) on 4 vCPUs (AMD EPYC).", "The learned potential PET-MAD, first guess at the structure, which DFT may not use (8 atoms): 19 s on 4 vCPUs (AMD EPYC).", "r²SCAN single point, 4 runs (8 atoms): from 6 s (75 k-points, spin-polarised) to 12 s (128 k-points) on 4 vCPUs (AMD EPYC), summing to 33 s.", "r²SCAN relaxation (8 atoms, 75 k-points, 4 steps): 6 s on 4 vCPUs (AMD EPYC).", "r²SCAN relaxation (128 atoms, 2×2×2 k-mesh, 4 steps): 89 s on 16 vCPUs (AMD EPYC).", "r²SCAN single point with band energies, 4 runs (8 atoms): from 6 s (75 k-points, bands at 11 k-points) to 9 s (75 k-points, bands at 61 k-points) on 4 vCPUs (AMD EPYC), summing to 28 s.", "r²SCAN single point with band energies (128 atoms, 1 k-point, bands at 9 k-points): 88 s on 16 vCPUs (AMD EPYC).", "The learned potential PET-MAD, relaxations of the shaken end members, with the choice of their supercell (128 atoms): 86 s on 4 vCPUs (AMD EPYC).", "HSE06 single point with band energies, 4 runs (8 atoms, bands at 4 k-points): from 10 s (75 k-points) to 29 s (16 k-points) on 16 vCPUs, summing to 74 s.", "icet and the learned potential PET-MAD, search for a special quasirandom structure, and its relaxation to start DFT from (128 atoms): 45 s on 4 vCPUs (AMD EPYC).", "r²SCAN+SOC single point with band energies, 2 runs (8 atoms, 16 k-points, bands at 4 k-points): 9 to 12 s each on 4 vCPUs (AMD EPYC).", "HSE06 single point with unfolded bands (128 atoms, 1 k-point, bands at 3 k-points): 20 min on 32 vCPUs (AMD EPYC).", "Together these used 12 vCPU-hours.", "Its runs, timed or not, include those on its pure end members."]}}